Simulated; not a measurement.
{"material": "Si₀.₇₈₁₂₅Ge₀.₁₅₆₂₅Sn₀.₀₆₂₅/Ge on Si₀.₅Ge₀.₅(001)", "family": "junctions of silicon, germanium and tin", "design": {"substrate": "Si0.5Ge0.5", "face": "001", "first": "Si0.78125Ge0.15625Sn0.0625", "second": "Ge"}, "junction": "Si₀.₇₈₁₂₅Ge₀.₁₅₆₂₅Sn₀.₀₆₂₅/Ge on Si₀.₅Ge₀.₅(001)", "substrate": "Si0.5Ge0.5", "face": "001", "method": "VASP. Each layer is strained to the substrate's lattice and relaxed in r²SCAN+rVV10. Its band edges are HSE06's, plus the shift that spin–orbit coupling gives the valence edge in r²SCAN. A superlattice of the two, relaxed in r²SCAN, lines them up. An alloy's conduction edge is the centre of its lowest unfolded valley. Its valence edge comes from the centre of its cell's three top levels, split again by the standard three-band formula, with its parents' calculated splitting under this strain and the cell's own strength of spin–orbit coupling.", "check_against_measurements": {"summary": "Against 19 measured junctions on (001), the barrier for holes missed by 0.10 eV on average, which passed narrowly. Most were measured by only one laboratory each, 17 have pure silicon as one side, and only three differ in tin, by up to 10%. The four barriers for electrons all join silicon to alloys with at most 35% germanium, so those in germanium-rich or tin alloys are unchecked, as are junctions of germanium with its tin alloys, the (110) face and the gaps.", "properties": {"barrier for holes": {"bar": "met", "least_change_taken_as_resolved": "0.2 eV"}, "barrier for electrons": {"bar": "missed, with only four measured junctions against the six needed, though those were 0.05 eV off on average", "least_change_taken_as_resolved": "0.2 eV"}}}, "limits": "The atoms are at rest and the interfaces abrupt. Each layer is taken as coherent and uniform, whether or not it could be grown so. This method's gaps are mostly too small, by up to about 0.3 eV in cubic III–V compounds, 0.5 in cubic II–VI ones and 0.9 in ZnO, so it can close a narrow gap that is really open. Against the centre of the top levels in cells of 256 atoms, in r²SCAN without spin–orbit coupling, an alloy's valence edge was mostly within 0.04 eV, but up to 0.12 too low in alloys of very unlike anions, whose highest, partly localised level lay up to 0.18 above it. The small cell also mixes the valleys, so the conduction edge can lie 0.3 eV above the cell's lowest level, and is then uncertain by about 0.1.", "definition": "A barrier is the step in energy that a carrier meets in passing from the first layer into the second, as the mean of the superlattice's two interfaces. For electrons it is the second layer's conduction edge less the first's, and for holes the first layer's valence edge less the second's.", "barriers_eV": {"HSE06": {"electrons": 0.401, "holes": -0.589}, "HSE06 with spin–orbit coupling": {"electrons": 0.401, "holes": -0.635}}, "alignment_as_calculated": "of type II, with electrons in the first layer and holes in the second, whose edges lie 0.28 eV apart", "first_layer": {"material": "Si0.78125Ge0.15625Sn0.0625", "cell": "one special quasirandom structure of 32 atoms", "unstrained_a_by_Vegards_law_A": 5.535, "mean_strain_in_plane_percent": 0.11, "strain_along_growth_axis_percent": -0.3, "mean_tensile_stress_in_plane_GPa": 0.4, "mean_bond_lengths_A": {"Ge–Ge": 2.438, "Ge–Sn": 2.564, "Si–Ge": 2.403, "Si–Si": 2.365, "Si–Sn": 2.538}, "band_gap_eV": {"HSE06": 0.966, "HSE06 with spin–orbit coupling": 0.915}, "HSE06_valleys_above_conduction_edge_eV": {"Δ": [0.08, 0.07, 0.0], "X": [0.16, 0.16, 0.07], "L": [0.75, 0.78, 0.78, 0.78], "Γ": [1.9]}, "splitting_of_top_two_valence_bands_from_its_parents_under_this_strain_eV": 0.009, "small_cells_own_highest_level_above_the_valence_edge_eV": 0.021, "structure_before_relaxing": {"cell_A": [[7.836, 0.0, 0.0], [0.0, 7.836, 0.0], [0.0, 0.0, 11.059]], "symbols": ["Ge", "Si", "Si", "Sn", "Si", "Si", "Si", "Ge", "Si", "Ge", "Si", "Si", "Si", "Ge", "Si", "Si", "Si", "Si", "Si", "Si", "Si", "Si", "Sn", "Ge", "Si", "Si", "Si", "Si", "Si", "Si", "Si", "Si"], "positions_A": [[0.0, 0.0, 0.691], [1.959, 0.0, 2.074], [1.959, 1.959, 3.456], [0.0, 1.959, 4.838], [0.0, 0.0, 6.221], [1.959, 0.0, 7.603], [1.959, 1.959, 8.985], [0.0, 1.959, 10.368], [0.0, 3.918, 0.691], [1.959, 3.918, 2.074], [1.959, 5.877, 3.456], [0.0, 5.877, 4.838], [0.0, 3.918, 6.221], [1.959, 3.918, 7.603], [1.959, 5.877, 8.985], [0.0, 5.877, 10.368], [3.918, 0.0, 0.691], [5.877, 0.0, 2.074], [5.877, 1.959, 3.456], [3.918, 1.959, 4.838], [3.918, 0.0, 6.221], [5.877, 0.0, 7.603], [5.877, 1.959, 8.985], [3.918, 1.959, 10.368], [3.918, 3.918, 0.691], [5.877, 3.918, 2.074], [5.877, 5.877, 3.456], [3.918, 5.877, 4.838], [3.918, 3.918, 6.221], [5.877, 3.918, 7.603], [5.877, 5.877, 8.985], [3.918, 5.877, 10.368]]}, "structure_after_relaxing": {"cell_A": [[7.836, 0.0, 0.0], [0.0, 7.836, 0.0], [0.0, 0.0, 11.037]], "symbols": ["Ge", "Si", "Si", "Sn", "Si", "Si", "Si", "Ge", "Si", "Ge", "Si", "Si", "Si", "Ge", "Si", "Si", "Si", "Si", "Si", "Si", "Si", "Si", "Sn", "Ge", "Si", "Si", "Si", "Si", "Si", "Si", "Si", "Si"], "positions_A": [[0.014, -0.044, 0.745], [2.005, -0.041, 2.1], [2.075, 1.94, 3.381], [-0.012, 1.95, 4.83], [0.017, -0.14, 6.28], [1.978, -0.03, 7.612], [1.965, 1.937, 8.956], [0.103, 1.979, 10.424], [-0.005, 3.961, 0.715], [1.979, 3.966, 2.079], [1.965, 5.901, 3.485], [0.014, 5.887, 4.806], [-0.004, 4.056, 6.249], [1.983, 3.944, 7.604], [1.979, 5.896, 9.011], [-0.005, 5.86, 10.329], [3.906, -0.066, 0.715], [5.833, -0.025, 2.074], [5.758, 1.961, 3.349], [3.926, 1.956, 4.824], [3.905, -0.026, 6.179], [5.858, -0.145, 7.509], [5.875, 1.961, 8.909], [3.818, 1.948, 10.445], [3.924, 3.976, 0.688], [5.857, 3.945, 2.05], [5.87, 5.879, 3.459], [3.904, 5.882, 4.806], [3.923, 3.945, 6.15], [5.854, 4.066, 7.499], [5.852, 5.877, 8.982], [3.92, 5.88, 10.346]]}}, "second_layer": {"material": "Ge", "cell": "four atoms", "unstrained_a_by_Vegards_law_A": 5.65, "mean_strain_in_plane_percent": -1.93, "strain_along_growth_axis_percent": 1.45, "mean_tensile_stress_in_plane_GPa": -3.0, "mean_bond_lengths_A": {"Ge–Ge": 2.427}, "band_gap_eV": {"HSE06": 0.778, "HSE06 with spin–orbit coupling": 0.681}, "HSE06_valleys_above_conduction_edge_eV": {"L": [0.0, 0.0, 0.0, 0.0], "Δ": [0.03, 0.03, 0.36], "X": [0.25, 0.25, 0.54], "Γ": [0.27]}, "r2SCAN_splitting_of_top_two_valence_bands_eV": 0.123, "structure_before_relaxing": {"cell_A": [[3.918, 0.0, 0.0], [0.0, 3.918, 0.0], [0.0, 0.0, 5.754]], "symbols": ["Ge", "Ge", "Ge", "Ge"], "positions_A": [[0.0, 0.0, 0.719], [1.959, 0.0, 2.158], [1.959, 1.959, 3.597], [0.0, 1.959, 5.035]]}, "structure_after_relaxing": {"cell_A": [[3.918, 0.0, 0.0], [0.0, 3.918, 0.0], [0.0, 0.0, 5.732]], "symbols": ["Ge", "Ge", "Ge", "Ge"], "positions_A": [[0.0, -0.0, 0.716], [1.959, 0.0, 2.149], [1.959, 1.959, 3.582], [-0.0, 1.959, 5.015]]}}, "superlattice_before_relaxing": {"cell_A": [[7.836, 0.0, 0.0], [0.0, 7.836, 0.0], [0.0, 0.0, 33.751]], "symbols": ["Ge", "Si", "Si", "Sn", "Si", "Si", "Si", "Ge", "Si", "Ge", "Si", "Si", "Si", "Ge", "Si", "Si", "Si", "Si", "Si", "Si", "Si", "Si", "Sn", "Ge", "Si", "Si", "Si", "Si", "Si", "Si", "Si", "Si", "Ge", "Si", "Si", "Sn", "Si", "Ge", "Si", "Si", "Si", "Si", "Si", "Si", "Si", "Si", "Si", "Si", "Ge", "Ge", "Ge", "Ge", "Ge", "Ge", "Ge", "Ge", "Ge", "Ge", "Ge", "Ge", "Ge", "Ge", "Ge", "Ge", "Ge", "Ge", "Ge", "Ge", "Ge", "Ge", "Ge", "Ge", "Ge", "Ge", "Ge", "Ge", "Ge", "Ge", "Ge", "Ge", "Ge", "Ge", "Ge", "Ge", "Ge", "Ge", "Ge", "Ge", "Ge", "Ge", "Ge", "Ge", "Ge", "Ge", "Ge", "Ge"], "positions_A": [[0.014, 7.792, 0.745], [2.005, 7.795, 2.1], [2.075, 1.94, 3.381], [7.824, 1.95, 4.83], [0.017, 7.697, 6.28], [1.978, 7.807, 7.612], [1.965, 1.937, 8.956], [0.103, 1.979, 10.424], [7.831, 3.961, 0.715], [1.979, 3.966, 2.079], [1.965, 5.901, 3.485], [0.014, 5.887, 4.806], [7.832, 4.056, 6.249], [1.983, 3.944, 7.604], [1.979, 5.896, 9.011], [7.831, 5.86, 10.329], [3.906, 7.77, 0.715], [5.833, 7.811, 2.074], [5.758, 1.961, 3.349], [3.926, 1.956, 4.824], [3.905, 7.81, 6.179], [5.858, 7.691, 7.509], [5.875, 1.961, 8.909], [3.818, 1.948, 10.445], [3.924, 3.976, 0.688], [5.857, 3.945, 2.05], [5.87, 5.879, 3.459], [3.904, 5.882, 4.806], [3.923, 3.945, 6.15], [5.854, 4.066, 7.499], [5.852, 5.877, 8.982], [3.92, 5.88, 10.346], [0.014, 7.792, 11.782], [2.005, 7.795, 13.137], [2.075, 1.94, 14.418], [7.824, 1.95, 15.867], [7.831, 3.961, 11.752], [1.979, 3.966, 13.116], [1.965, 5.901, 14.522], [0.014, 5.887, 15.842], [3.906, 7.77, 11.752], [5.833, 7.811, 13.111], [5.758, 1.961, 14.385], [3.926, 1.956, 15.861], [3.924, 3.976, 11.725], [5.857, 3.945, 13.087], [5.87, 5.879, 14.496], [3.904, 5.882, 15.843], [0.0, 0.0, 17.272], [1.959, 0.0, 18.705], [1.959, 1.959, 20.138], [0.0, 1.959, 21.571], [0.0, 0.0, 23.004], [1.959, 0.0, 24.437], [1.959, 1.959, 25.87], [0.0, 1.959, 27.303], [0.0, 0.0, 28.736], [1.959, 0.0, 30.169], [1.959, 1.959, 31.602], [0.0, 1.959, 33.035], [0.0, 3.918, 17.272], [1.959, 3.918, 18.705], [1.959, 5.877, 20.138], [0.0, 5.877, 21.571], [0.0, 3.918, 23.004], [1.959, 3.918, 24.437], [1.959, 5.877, 25.87], [0.0, 5.877, 27.303], [0.0, 3.918, 28.736], [1.959, 3.918, 30.169], [1.959, 5.877, 31.602], [0.0, 5.877, 33.035], [3.918, 0.0, 17.272], [5.877, 0.0, 18.705], [5.877, 1.959, 20.138], [3.918, 1.959, 21.571], [3.918, 0.0, 23.004], [5.877, 0.0, 24.437], [5.877, 1.959, 25.87], [3.918, 1.959, 27.303], [3.918, 0.0, 28.736], [5.877, 0.0, 30.169], [5.877, 1.959, 31.602], [3.918, 1.959, 33.035], [3.918, 3.918, 17.272], [5.877, 3.918, 18.705], [5.877, 5.877, 20.138], [3.918, 5.877, 21.571], [3.918, 3.918, 23.004], [5.877, 3.918, 24.437], [5.877, 5.877, 25.87], [3.918, 5.877, 27.303], [3.918, 3.918, 28.736], [5.877, 3.918, 30.169], [5.877, 5.877, 31.602], [3.918, 5.877, 33.035]]}, "superlattice_after_relaxing": {"cell_A": [[7.836, 0.0, 0.0], [0.0, 7.836, 0.0], [0.0, 0.0, 33.751]], "symbols": ["Ge", "Si", "Si", "Sn", "Si", "Si", "Si", "Ge", "Si", "Ge", "Si", "Si", "Si", "Ge", "Si", "Si", "Si", "Si", "Si", "Si", "Si", "Si", "Sn", "Ge", "Si", "Si", "Si", "Si", "Si", "Si", "Si", "Si", "Ge", "Si", "Si", "Sn", "Si", "Ge", "Si", "Si", "Si", "Si", "Si", "Si", "Si", "Si", "Si", "Si", "Ge", "Ge", "Ge", "Ge", "Ge", "Ge", "Ge", "Ge", "Ge", "Ge", "Ge", "Ge", "Ge", "Ge", "Ge", "Ge", "Ge", "Ge", "Ge", "Ge", "Ge", "Ge", "Ge", "Ge", "Ge", "Ge", "Ge", "Ge", "Ge", "Ge", "Ge", "Ge", "Ge", "Ge", "Ge", "Ge", "Ge", "Ge", "Ge", "Ge", "Ge", "Ge", "Ge", "Ge", "Ge", "Ge", "Ge", "Ge"], "positions_A": [[-0.003, 7.844, 0.747], [2.01, 7.828, 2.07], [2.081, 1.938, 3.39], [7.824, 1.949, 4.826], [0.022, 7.691, 6.264], [1.977, 7.805, 7.6], [1.965, 1.936, 8.941], [0.105, 1.977, 10.411], [7.805, 3.912, 0.726], [1.984, 3.927, 2.047], [1.967, 5.899, 3.428], [0.026, 5.887, 4.778], [7.836, 4.062, 6.231], [1.982, 3.945, 7.592], [1.979, 5.897, 8.996], [7.831, 5.86, 10.309], [3.921, 7.808, 0.695], [5.826, 7.816, 2.079], [5.75, 1.957, 3.361], [3.925, 1.955, 4.832], [3.9, 7.803, 6.168], [5.86, 7.686, 7.49], [5.876, 1.96, 8.891], [3.817, 1.947, 10.432], [3.948, 3.944, 0.676], [5.851, 3.939, 2.068], [5.868, 5.881, 3.457], [3.893, 5.882, 4.782], [3.919, 3.95, 6.139], [5.856, 4.07, 7.481], [5.854, 5.877, 8.964], [3.921, 5.881, 10.324], [0.016, 7.784, 11.767], [2.006, 7.78, 13.127], [2.077, 1.94, 14.374], [7.83, 1.954, 15.815], [7.835, 3.966, 11.731], [1.979, 3.981, 13.103], [1.964, 5.901, 14.549], [-0.016, 5.882, 15.849], [3.905, 7.762, 11.737], [5.833, 7.808, 13.091], [5.761, 1.968, 14.347], [3.926, 1.963, 15.8], [3.921, 3.982, 11.705], [5.859, 3.949, 13.054], [5.871, 5.872, 14.473], [3.934, 5.875, 15.843], [-0.013, -0.109, 17.333], [1.988, -0.02, 18.695], [1.96, 1.958, 20.114], [0.003, 1.96, 21.562], [0.001, -0.0, 23.001], [1.952, 0.005, 24.45], [1.953, 1.959, 25.889], [0.001, 1.96, 27.326], [0.004, 0.003, 28.758], [1.953, 0.004, 30.207], [1.964, 1.966, 31.646], [-0.011, 1.984, 33.068], [-0.004, 4.027, 17.323], [1.985, 3.939, 18.701], [1.995, 5.879, 20.158], [0.002, 5.877, 21.558], [0.002, 3.919, 23.002], [1.953, 3.914, 24.452], [1.956, 5.878, 25.882], [0.001, 5.877, 27.324], [0.0, 3.915, 28.76], [1.961, 3.915, 30.193], [1.948, 5.871, 31.629], [-0.006, 5.854, 33.079], [3.932, 0.007, 17.212], [5.848, -0.016, 18.72], [5.876, 1.962, 20.129], [3.915, 1.96, 21.566], [3.917, 0.014, 23.026], [5.883, 0.005, 24.448], [5.882, 1.958, 25.89], [3.916, 1.957, 27.321], [3.913, -0.001, 28.764], [5.882, 0.002, 30.188], [5.871, 1.958, 31.626], [3.928, 1.955, 33.089], [3.924, 3.912, 17.216], [5.852, 3.935, 18.71], [5.84, 5.875, 20.167], [3.916, 5.876, 21.626], [3.916, 3.904, 23.028], [5.883, 3.914, 24.45], [5.879, 5.879, 25.884], [3.916, 5.88, 27.319], [3.917, 3.919, 28.753], [5.874, 3.917, 30.19], [5.886, 5.879, 31.617], [3.922, 5.88, 33.038]]}, "run_times": ["r²SCAN+rVV10 relaxation of a strained layer in VASP, 2 runs (4 to 32 atoms): 169 to 1,193 s each on 16 vCPUs (AMD EPYC, Intel Xeon).", "r²SCAN and HSE06 levels of a strained layer in VASP, 2 runs (4 to 32 atoms): 235 to 942 s each on 16 vCPUs (AMD EPYC).", "r²SCAN levels of a strained layer, without and with spin–orbit coupling, in VASP, 2 runs (4 to 32 atoms): 37 to 374 s each on 16 vCPUs (AMD EPYC).", "r²SCAN relaxation of the superlattice in VASP (96 atoms): 2,205 s on 60 vCPUs (AMD EPYC)."]}